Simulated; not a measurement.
{"formula": "LiZr2(PO4)3", "space_group": "R-3c", "property": "spin–orbit splittings at the band edges", "method": {"name": "r²SCAN with spin–orbit coupling", "program": "dft", "known_error": "In our tests on 11 semiconductors with no atom heavier than tellurium, r²SCAN's split-off energies were typically 5% under the measured ones (in Carrier and Wei, arXiv:cond-mat/0403409), while its gaps are usually too narrow, and its spin splittings have had only one test against measurement (Sakano et al., arXiv:1205.3005)."}, "notes": ["The bands, and so the gap, were made self-consistent with spin–orbit coupling, with no atom moved.", "The crystal has an inversion, which with time reversal keeps every level twofold, so no band's spins are split.", "The remaining notes are on the crystal's structure and ground state.", "A real form can lie above another if it is made at high pressure or temperature. DFT can also misrank two forms, as r²SCAN puts rutile above anatase, and hcp Co above bcc.", "The gap in r²SCAN is typically 20 to 30% too narrow, by our tests."], "values": {"r²SCAN_gap_without_the_coupling_eV": 4.92, "r²SCAN_gap_with_the_coupling_eV": 4.92, "valence_top_at": "Γ", "conduction_bottom_at": "Γ", "valence_spin_splitting_meV": 0, "valence_spin_splitting_coefficient_α_eV_Å": 0, "conduction_spin_splitting_meV": 0, "conduction_spin_splitting_coefficient_α_eV_Å": 0}, "structure": {"cell": {"a": 8.852, "c": 21.896}, "sites": [["Li", "6b", 0, 0, 0], ["Zr", "12c", 0, 0, 0.1424], ["P", "18e", 0.2941, 0, 0.25], ["O", "36f", 0.0018, 0.1949, 0.307], ["O", "36f", 0.0205, 0.1906, 0.92]], "relaxed_in": "r²SCAN", "starting_structure": "a calculated one from the Materials Project"}, "ground_state": {"method": "r²SCAN", "program": "dft", "energy_above_hull_meV_per_atom": 18, "magnetic_order": "none"}, "notes_on_the_results": {"notes": ["Without the coupling, neither edge is a threefold level that lies clear of the other bands, so no split-off energy is given.", "The remaining notes are on the crystal's structure and ground state.", "The crystal lies 18 meV per atom above another structure of this formula, a measured one (COD 1520927) in space group P2_1/c."]}, "run_times": {"this_property": ["r²SCAN+SOC single point with band energies (36 atoms, 3×3×3 k-mesh, with a search for the band edges over many further k-points): 15 s on 16 vCPUs (AMD EPYC)."]}}